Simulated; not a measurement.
{"formula": "BaSrIn", "space_group": "Pnma", "property": "orbital make-up of the electronic states", "method": {"name": "r²SCAN, with Löwdin's projections of the states", "program": "our DFT code", "known_error": "In our tests on 61 crystals, our DFT code and VASP agreed within 0.05 eV on a centre and 1 point on a share nine times in ten, but another choice of orbitals often changes a share by 10 to 60% of itself, and typically moves a centre by 0.1 eV, or by 0.3 for an early metal's d and 0.7 for a metal's p."}, "notes": ["Our DFT code projects the states on free atoms' orbitals, made orthogonal by Löwdin's method, and our own script averages over energy, so counts and shares are approximate.", "A shell's centre is the mean energy of the middle 80% of its filled states, over all its element's atoms, and its marks are the means around their 10% and 90% points. Its count includes its share of the bonds, so a formally empty shell has one too.", "Energies are from the Fermi level, and states are counted down to −17 eV. A shell may have gaps between its marks, so its centre is a mean and needn't be a level. Weight in a distant band can pull a mark far out, and the centre too.", "Densities of states are of both spins, and are converged to about 5%, except beside narrow peaks and in dips. Those at the Fermi level are averaged over about 0.1 eV, so beside a steep edge they take in its tail.", "The rest of the states lies in shells that aren't named, such as most elements' outer s, or in no orbital, as between the atoms. Most metals' empty p shells aren't projected on, so their neighbours' counts and shares take in part of that weight.", "The empty d shells of Ba and Sr are projected on for the shares, and not for the counts.", "The d shells of Ba and Sr are wide enough to take in part of the neighbours' states, so their weight at the Fermi level can be too high.", "These states are calculated without spin–orbit coupling, which would split Ba 5p and In 5p."], "values": {"filled_shells": {"Ba 5p": {"electrons_per_atom": 6.0, "centre_eV": -14.08, "lower_mark_eV": -14.4, "upper_mark_eV": -14.0}, "In 5s": {"electrons_per_atom": 1.7, "centre_eV": -4.92, "lower_mark_eV": -5.3, "upper_mark_eV": -3.9}, "In 5p": {"electrons_per_atom": 3.4, "centre_eV": -0.77, "lower_mark_eV": -1.8, "upper_mark_eV": -0.1}}, "states_at_the_fermi_level_per_eV_per_atom": 1.29, "mean_states_per_eV_per_atom_in_ranges_from_the_fermi_level": {"−1.5 to 0 eV": 0.89, "−0.3 to 0 eV": 1.09, "0 to 0.3 eV": 0.96, "0 to 1.5 eV": 0.74}, "shares_at_the_fermi_level_percent": {"In 5p": 47, "Ba 5d": 24, "Sr 4d": 21, "In 5s": 1, "the rest": 7}, "states_at_the_fermi_level_per_eV_per_atom_of_its_element": {"Ba 5d": 0.93, "Sr 4d": 0.82, "In 5s": 0.023, "In 5p": 1.83}}, "structure": {"cell": {"a": 7.882, "b": 5.851, "c": 10.942}, "sites": [["Ba", "4c", 0.1715, 0.25, 0.0716], ["Sr", "4c", 0.0279, 0.25, 0.6898], ["In", "4c", 0.2164, 0.25, 0.3913]], "relaxed_in": "r²SCAN", "starting_structure": "a calculated one from the Alexandria database"}, "ground_state": {"method": "r²SCAN", "program": "our DFT code", "energy_above_hull_meV_per_atom": 21, "magnetic_order": "none"}, "notes_on_the_results": {"notes": ["Within 1.5 eV of the Fermi level the density of states, per eV and atom and averaged over about 0.1 eV, is highest (1.57) at −0.65 eV. It stays above half of that from −0.83 to +0.18 eV. Within 1.5 eV of the Fermi level it is lowest (0.12) at +0.60 eV."]}, "run_times": {"this_property": ["Our DFT code, r²SCAN single point with density of states, 2 runs (12 atoms, 120 k-points, 594-point k-mesh for the density of states): 47 to 48 s each on 16 vCPUs (AMD EPYC).", "Of these, the runs added for the analysis of the shells (methods run: r²SCAN) used 13 vCPU-minutes.", "Of these, the runs added for the analysis of the Fermi level (methods run: r²SCAN) used 13 vCPU-minutes.", "A calculation may also rest on runs that weren't added for it."]}}